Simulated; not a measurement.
{"film": "amorphous Ta₂O₅", "guest": "Ta", "charge": "+1", "method": "Plane-wave PAW DFT in our DFT code, at Γ, in fixed periodic cells with one added atom of the guest. Many starts were proposed by a learned potential, and r²SCAN found every structure here, with a cutoff of 330 eV, coarse grids and a held total spin. Energies are single points at those structures, with a free spin and the program's search for lower electronic states, in r²SCAN, r²SCAN+rVV10 and PBEsol at 570 eV, and in HSE06 and DD-PBE0 at 510 eV. (The cutoffs are smooth, and the program's warnings quote their upper ends, 10% higher.) Another method may prefer another site, spin or path than r²SCAN's. DD-PBE0 is PBE0 with 1/ε∞ of exact exchange, here 0.23. A full shell with a wide gap was tested for a magnetic state only in r²SCAN. There is no spin–orbit coupling, and no thermal or zero-point term. A cell's highest filled and lowest empty Kohn–Sham levels are given where they lie at the guest, shifted for its images, which can put them outside the gap.", "cells": "The film is modelled by 6 periodic cells, with no surface, which were chosen from 8 for a low energy and a wide gap. First the learned potential PET-MAD-S 1.6 quenched them from the melt at a median rate of about 70 K/ps, with springs to keep hot anions from pairing. r²SCAN, in an earlier build of our DFT code, then aged each by keeping whichever of over 100 local disturbances lowered it, and r²SCAN+rVV10 relaxed it to zero stress. This record uses 3 of them.", "check_against_measurements": "This film and charge haven't been checked. In the method's main check, which it missed, singly charged ions' barriers in SiO₂ and As₂Se₃ were about a quarter too low. Six looser comparisons were from 56% too low to 31% too high, and four disputed or doubtful measurements were missed by factors of 2 to 9.", "known_errors": "Cells' barriers scatter by a median 21% of their mean. A missed chain leaves a barrier too high, and a missed site too low. Searched twice as hard from another seed, 11 barriers under 2.8 eV moved by a mean of 7% (37% at worst). Higher ones are usually too high: 11 moved by a mean of 12% (39% at worst), mostly downwards. The RPA, at r²SCAN's structures, differed from 113 full shells' barriers by a mean of 4%, and VASP's r²SCAN from 14 barriers by 1%. In cells four times as large, 9 barriers at charge +1 moved by a mean of 1.4%, and 3 other saddles weren't found again. Real films have rarer and deeper traps, and other defects, than a few small cells do.", "film_alone": {"atoms_in_a_cell": {"O": 75, "Ta": 30}, "density_g_per_cm3": 7.82, "r²SCAN_permittivity_at_Γ_as_a_median_of_three_cells": {"static": 22.33, "optical": 4.35}, "gap_at_Γ_eV": {"r²SCAN": 3.74, "r²SCAN+rVV10": 3.73, "PBEsol": 3.27, "HSE06": 4.81, "DD-PBE0": 5.39}}, "definitions": "A cell's barrier is the highest top on the lowest chain of hops found that takes the guest from its lowest site to a site at least 10 Å away, and counts from the lowest site. The search, in r²SCAN, pulled the guest from the low sites in many directions, ran elastic bands between some of them, converged the saddles that mattered, and relaxed to both sides of each. The other methods were run only at the first site and r²SCAN's one or two highest tops, so they can miss their own highest. It's that atom's own barrier, with no field and no other defect. The charge is the whole cell's, and the barrier has no correction for its images. The film's strain energy is that of its atoms as they stand, with the guest taken away, over the untouched film. Its lasting change compares the last site with the first, each emptied and relaxed. Two of the film's atoms count as bonded up to 0.33 Å over their covalent radii's sum, unless both are Si, Ge, B or P and they share two or more N, O or C neighbours. A bond is listed as broken or made only if their distance also changes by over 0.5 Å, and a metal's contacts with metals, Si or Ge aren't listed.", "this_charge's_mean_energy_over_the_stablest_at_mid-gap_eV": {"r²SCAN": 5.4, "HSE06": 6.48}, "methods_spread_percent_of_r²SCAN's": 11, "methods_agree_on_the_cells'_order": false, "rates": {"about": "log₁₀ of the rate a second of such a move, from each method's mean barrier, with an assumed prefactor of 10¹³ a second, no field, and the film and the charge unchanged. An error of 0.2 eV is 1.5 powers of ten at 400 °C.", "100 °C": {"r²SCAN": -22.8, "r²SCAN+rVV10": -22.8, "PBEsol": -20.6, "HSE06": -24.4, "DD-PBE0": -24.4, "r²SCAN's_slowest_and_fastest_cells": [-28.0, -19.3]}, "400 °C": {"r²SCAN": -6.8, "r²SCAN+rVV10": -6.8, "PBEsol": -5.6, "HSE06": -7.7, "DD-PBE0": -7.7, "r²SCAN's_slowest_and_fastest_cells": [-9.8, -4.9]}}, "by_cell": {"cell 3": {"search": "10 paths that a learned potential proposed, 909 pulls and 41 bands met 557 sites and 119 converged saddles, in 46,345 force calls, of which the last 8,962 gained little or nothing.", "r²SCAN": {"lowest_site": {"film's_bonds_changed": {"broken": {"Ta–O": 5}, "made": {"Ta–O": 7}}, "guest's_Bader_charge_e": 2.21, "cell's_moment_μB": 0, "highest_filled_level": {"over_the_film's_valence_edge_eV": 2.56, "share_on_the_guest": 0.33}, "film's_strain_energy_eV": 9.86}, "highest_top": {"distance_from_the_lowest_site_Å": 8.2, "film's_bonds_changed_since_then": {"broken": {"Ta–O": 7}, "made": {"Ta–O": 6}}, "guest's_Bader_charge_e": 2.3, "cell's_moment_μB": 0, "film's_strain_energy_eV": 5.48}, "hops": [{"top_eV": 2.8, "top_is": "the highest point of a pull or a band, as no saddle converged", "next_site_eV": 0.72, "guest_moves_Å": 0.2, "film's_largest_move_Å": 2.0, "lesser_sites_passed": 1}, {"top_eV": 2.47, "neighbours_at_the_top_Å": "O 1.86, O 1.88, O 1.94, O 2.02, O 2.56, Ta 2.81", "next_site_eV": 1.38, "guest_moves_Å": 0.7, "film's_largest_move_Å": 1.8, "lesser_sites_passed": 1}, {"top_eV": 2.32, "neighbours_at_the_top_Å": "O 1.97, O 1.98, O 2.02, O 2.11, O 2.25", "next_site_eV": 1.34, "guest_moves_Å": 2.0, "film's_largest_move_Å": 1.0, "lesser_sites_passed": 2}, {"top_eV": 2.83, "top_is": "the highest point of a pull or a band, as no saddle converged", "next_site_eV": 0.18, "guest_moves_Å": 4.5, "film's_largest_move_Å": 1.3, "lesser_sites_passed": 5}, {"top_eV": 2.86, "top_is": "the highest point of a pull or a band, as no saddle converged", "neighbours_at_the_top_Å": "O 1.99, O 1.99, O 2.13, O 2.14, O 2.25, O 2.63", "next_site_eV": 2.0, "guest_moves_Å": 2.1, "film's_largest_move_Å": 1.1, "lesser_sites_passed": 1}, {"top_eV": 3.04, "next_site_eV": 2.09, "neighbours_there_Å": "O 2.05, O 2.06, O 2.06, O 2.14, O 2.22", "guest_moves_Å": 3.3, "film's_largest_move_Å": 1.0, "lesser_sites_passed": 6}], "film's_bonds_changed_at_the_end": {"broken": {"Ta–O": 7}, "made": {"Ta–O": 5}}, "lasting_change_in_the_film_eV": -0.59}}}, "doubts": ["Some of these results are doubtful; see the notes after them."], "notes_on_the_results": {"doubts": ["At the lowest site in cell 2, in r²SCAN, r²SCAN+rVV10, PBEsol, HSE06 and DD-PBE0, an electron lies in the film, away from the guest.", "At the highest top in cell 2, in r²SCAN, r²SCAN+rVV10, PBEsol, HSE06 and DD-PBE0, an electron lies in the film, away from the guest.", "At the highest top in cell 2, the program questions the state or energy in HSE06 and DD-PBE0 (changed_orbitals).", "In the single step over the highest top in cell 2, one of the film's atoms moves 1.6 Å, and the guest only 0.5 Å. That may be what frees the guest, or a lower chain may avoid it."]}, "run_times": ["further relaxations at one charge, in r²SCAN at the searches' cutoff, in our DFT code, 3 runs (106 atoms): 97 to 161 s each on one H100.", "a stretch of the search for hops, in r²SCAN at the searches' cutoff, in our DFT code, 12 runs (106 atoms): 330 to 2,176 s each on one H100.", "searches for saddles and their ends with a learned potential, and not DFT, 8 runs (106 atoms): 308 to 740 s each on one shared H100.", "saddles from proposed paths, in r²SCAN at the searches' cutoff, in our DFT code, 4 runs (106 atoms): 157 to 365 s each on one H100.", "relaxations of the film with the guest taken out, in r²SCAN at the searches' cutoff, in our DFT code, 4 runs (105 atoms): 135 to 628 s each on 4 vCPUs (AMD EPYC 9755).", "single points in r²SCAN, with the search for lower states, in our DFT code, 12 runs (105 to 106 atoms): 117 to 2,538 s each on 8 vCPUs (AMD EPYC 9755).", "bands that could complete a lower chain, in r²SCAN at the searches' cutoff, in our DFT code, 5 runs (106 atoms): 91 to 139 s each on one H100.", "single points in r²SCAN, then r²SCAN+rVV10, then PBEsol, with the search for lower states, in our DFT code, 9 runs (106 atoms): 600 to 1,201 s each on 8 vCPUs (AMD EPYC 9755).", "single points in HSE06, then DD-PBE0, with the search for lower states, in our DFT code, 9 runs (106 atoms): 47 to 74 s each on one H100."]}